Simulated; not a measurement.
{"formula": "PaVSiO6", "space_group": "P312", "property": "effective masses", "method": {"name": "r²SCAN without spin–orbit coupling or phonons, as the bare bands' conductivity masses, averaged over each edge's carriers at 300 K", "program": "The DFT code and BoltzTraP2 26.3.1"}, "notes": ["A carrier's mass is the harmonic mean over directions.", "The distance to the next band is the least at one k-point, among the states within 0.1 eV of the edge.", "The masses are averaged over magnetic domains.", "The moments are held in their order, which a real crystal may have lost at 300 K. Another order, even of nearly the same energy, can halve or double a heavy mass.", "The magnetic cell is 4 times as large as the crystal's primitive cell. That folds the bands, so the next band can be the same one, brought from another wavevector.", "In reality an actinide's 5f bands are much changed by spin–orbit coupling and by correlation, which are left out, so the figures for any edge that is made of them are only a rough guide.", "The remaining notes are on the crystal's structure and ground state.", "Few compounds of Pa have been made, so a missing competing phase is likelier than usual.", "r²SCAN can choose the wrong magnetic order, or give one to a crystal that really has none."], "caution": "Some of these results are doubtful; see the notes after them.", "values": {"electron_mass_mₑ": 6.6, "electron_masses_by_direction_mₑ": {"in the ab plane": 5.3, "along c": 12}, "electron_density_of_states_mass_mₑ": 4.4, "effective_density_of_conduction_states_at_300_K_per_cm3": 2.3e+20, "distance_to_the_next_conduction_band_of_its_spin_eV": 0.07, "hole_mass_mₑ": 12, "hole_masses_by_direction_mₑ": {"in the ab plane": 11, "along c": 16}, "hole_density_of_states_mass_mₑ": 14, "effective_density_of_valence_states_at_300_K_per_cm3": 1.3e+21, "distance_to_the_next_valence_band_of_its_spin_eV": 0.0}, "structure": {"cell": {"a": 4.931, "c": 4.697}, "sites": [["Pa", "1a", 0, 0, 0], ["V", "1d", "1/3", "2/3", 0.5], ["Si", "1f", "2/3", "1/3", 0.5], ["O", "6l", 0.371, 0.0293, 0.7164]], "relaxed_in": "r²SCAN", "starting_structure": "a calculated one from the Alexandria database"}, "ground_state": {"method": "r²SCAN", "program": "dft", "energy_above_hull_meV_per_atom": 95, "magnetic_order": "antiferromagnetic"}, "notes_on_the_results": {"notes": ["The gap of these bands, 0.73 eV, is well under HSE06's, 2.76, but HSE06 can overstate the gaps of such compounds, so either may be the nearer.", "The remaining notes are on the crystal's structure and ground state.", "Without a U, the gap in r²SCAN of a compound with moments on an open d shell can be several times too narrow."], "on_the_method": {"known_error": "We have no test on magnets or on bands as narrow as its electrons' and holes', whose masses depend strongly on the functional, and whose real carriers often hop as small polarons."}}, "run_times": {"this_property": ["r²SCAN single point with band energies, 5 runs (36 atoms, 128 k-points, spin-polarised): from 41 s (bands at 1 k-point) to 5.0 min (bands at 265 k-points) on 16 vCPUs, summing to 12 min.", "BoltzTraP2, band interpolation and Boltzmann transport (36 atoms, 24 bands, 273 irreducible k-points): 9 s on 4 vCPUs (Intel Xeon).", "Together these used 3.3 vCPU-hours."]}}